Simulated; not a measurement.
{"formula": "Pd8Cu2Au3", "space_group": "P2/m", "property": "relaxed structure and formation energy", "method": {"name": "r²SCAN", "program": "dft", "known_error": "On alloys and other crystals with few anions or none in our tests, it missed measured formation enthalpies by 0.05 eV per atom and volumes by 1.5% on average. Its competing phases and elements may have used any of our builds. Put on one zero, their energies agreed within 0.13 meV per atom in nine of ten, but about one magnetic run in fifty ended in another state."}, "notes": ["A learned potential took the relaxation's first steps, and DFT finished it. No distortion of lower symmetry was looked for, except any that an order of spins or orbitals brings, so the crystal may be unstable against one.", "The values with spin–orbit coupling rest on a further run, with no atom moved. All the others leave it out.", "The hull is built from a list of measured and predicted phases of these elements, in the same method. Most of those were relaxed by a learned potential and then loosely by DFT, which in a few left the potential's cell as it was.", "In our tests the cohesive energies of 22 transition metals missed by 0.4 eV per atom on average, and a compound carries its elements' errors in proportion.", "The states at the Fermi level are averaged over about 0.1 eV.", "A label such as Pd1 counts that element's sites, in the structure's order.", "The formation energy is relative to fcc Pd (ferromagnetic in r²SCAN, unlike the real metal; the moments lower that metal by about 10 meV per Pd atom), fcc Cu and fcc Au.", "Our list of phases has no other structure of this formula, so none was compared."], "values": {"formation_energy_eV_per_atom": 0.002, "energy_above_hull_meV_per_atom": 92, "cohesive_energy_eV_per_atom": 3.91, "band_gap_eV": 0.0, "states_at_fermi_level_per_eV_per_atom": 1.03, "unenhanced_sommerfeld_coefficient_mJ_per_K2_per_mol_of_atoms": 2.42, "density_g_per_cm3": 12.98, "volume_Å3_per_atom": 15.44, "magnetic_order": "none", "formation_energy_with_spin_orbit_eV_per_atom": -0.004, "band_gap_with_spin_orbit_eV": 0.0, "states_at_fermi_level_with_spin_orbit_per_eV_per_atom": 1.0, "dimensions_of_bonding": 3, "is_polar": false, "nearest_neighbours_Å": {"Cu–Cu": 2.39, "Pd–Cu": 2.53, "Pd–Au": 2.73, "Au–Au": 2.8}, "neighbours": {"Pd1": "2 Cu at 2.55 and 2.62 Å, 6 Pd at 2.76 to 2.85 Å and 3 Au (2 at 2.89 and 1 at 2.92 Å)", "Pd2": "1 Cu at 2.55 Å, 6 Pd at 2.76 to 2.88 Å and 5 Au (1 at 2.81, 2 at 2.82 and 2 at 2.83 Å) [cuboctahedron]", "Pd3": "2 Cu at 2.54 Å, 4 Au (1 at 2.77, 2 at 2.87 and 1 at 2.90 Å) and 6 Pd at 2.78 to 3.07 Å", "Pd4": "4 Cu (2 at 2.53 and 2 at 2.84 Å), 7 Pd at 2.66 to 3.07 Å and 1 Au at 2.73 Å", "Cu": "1 Cu at 2.39 Å and 9 Pd at 2.53 to 2.84 Å", "Au1": "4 Au at 2.80 Å and 8 Pd (2 at 2.81, 4 at 2.87 and 2 at 2.92 Å) [cuboctahedron]", "Au2": "9 Pd at 2.73 to 2.90 Å and 3 Au (2 at 2.80 and 1 at 2.84 Å) [cuboctahedron]"}, "shortest_distances_of_other_pairs_Å": {"Cu–Au": 3.61}, "lowest_mixture_of_other_formulas": [{"formula": "Pd3Au", "space_group": "Pm-3m", "share_of_atoms": 0.462, "formation_energy_eV_per_atom": -0.055, "structure_is_from": "the Materials Project"}, {"formula": "PdCu", "space_group": "Pm-3m", "share_of_atoms": 0.308, "formation_energy_eV_per_atom": -0.124, "structure_is_from": "the Materials Project"}, {"formula": "PdAu", "space_group": "I4_1/amd", "share_of_atoms": 0.231, "formation_energy_eV_per_atom": -0.111, "structure_is_from": "our own calculations"}], "energy_above_that_mixture_meV_per_atom": 92}, "structure": {"cell": {"a": 6.244, "b": 4.01, "c": 8.225, "beta": 102.93}, "sites": [["Pd", "2m", 0.106, 0, 0.6723], ["Pd", "2m", 0.4481, 0, 0.1571], ["Pd", "2n", 0.1644, 0.5, 0.2461], ["Pd", "2n", 0.3864, 0.5, 0.6189], ["Cu", "2m", 0.3114, 0, 0.4267], ["Au", "1a", 0, 0, 0], ["Au", "2n", 0.2734, 0.5, 0.9216]], "relaxed_in": "r²SCAN", "before_relaxation": {"source": "a calculated one from the Alexandria database", "space_group": "P2/m", "cell": {"a": 6.329, "b": 4.069, "c": 8.302, "beta": 103.07}, "sites": [["Pd", "2m", 0.1065, 0, 0.6732], ["Pd", "2m", 0.4489, 0, 0.1569], ["Pd", "2n", 0.1652, 0.5, 0.2451], ["Pd", "2n", 0.3868, 0.5, 0.6191], ["Cu", "2m", 0.3107, 0, 0.4268], ["Au", "1a", 0, 0, 0], ["Au", "2n", 0.2734, 0.5, 0.9219]]}}, "notes_on_the_results": {"notes": ["No lower state came from starting with parallel or opposed spins. The first, coarse run had moments, which died in the relaxation."]}, "run_times": {"relaxation_and_ground_state": ["The learned potential PET-MAD, first guess at the structure, which DFT may not use (13 atoms): 13 s on 4 vCPUs (AMD EPYC).", "r²SCAN single point, 2 runs (13 atoms): 32 s (144 k-points, light settings) and 38 s (50 k-points, spin-polarised) on 4 vCPUs (Intel Xeon).", "r²SCAN single point, 13 runs (13 atoms): from 11 s to 51 s (both of those: 144 k-points, spin-polarised, light settings) on 16 vCPUs (Intel Xeon), summing to 5.5 min.", "r²SCAN relaxation, 2 runs (13 atoms, 180 k-points, spin-polarised, 7 steps): 67 to 86 s each on 16 vCPUs (Intel Xeon).", "r²SCAN single point with band energies (13 atoms, 240 k-points, bands at 304 k-points): 37 s on 16 vCPUs (Intel Xeon).", "r²SCAN single point with density of states (13 atoms, 96 k-points, 768-point k-mesh for the density of states): 42 s on 16 vCPUs (Intel Xeon).", "r²SCAN+SOC single point with density of states (13 atoms, 96 k-points, 768-point k-mesh for the density of states): 2.1 min on 16 vCPUs (Intel Xeon).", "Together these used 3.1 vCPU-hours."]}}